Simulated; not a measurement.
{"film": "amorphous In–Sb oxide (In:Sb = 5:1)", "defect": "one H in an oxygen vacancy", "series": "Single H atoms in oxygen vacancies in amorphous In–Sb oxide (In:Sb = 5:1), from site to site", "method": "Plane-wave PAW DFT in our DFT code, at the one k-point (¼, ¼, ¼) and at the film's own fixed lattice. r²SCAN found the structures, with the middle of a smooth cutoff at 330 eV in the searches and then at 540 eV. HSE06, DD-PBE0 and HISS are single points at those structures, at 510 eV. DD-PBE0 has 1/ε∞ = 0.25 of exact exchange, by the film's calculated ε∞, and HISS is a double range-separated hybrid. An even number of electrons was relaxed without spin, and then tested for a lower magnetic state in r²SCAN, but in the hybrids only at saddles with a narrow gap. \"HSE06, relaxed\" is no single point, but has each structure converged again in HSE06. At each charge DFT relaxed starting structures about the site, and for a full shell that stayed there a learned potential proposed more. The lowest form at the site was taken, which needn't be the lowest in the cell. Where hops were searched, it then settled, step by step, into any lower minimum that it reaches with its electrons kept, either over less than 0.2 eV or, if that minimum is no hop away, by a way no higher than its lowest hop. Values are for the settled form unless they say otherwise. Only forms with the H on metal were searched, and a hydroxyl beside trapped electrons may lie lower, as one did by 1.1 eV in r²SCAN in a cell of amorphous SnO₂. Further electrons count as the defect's if a metal within 4.2 Å of the H has a good share of them, so their trap may be a new bond beside it. Some starts at −1 moved metals, an O or the H by 1 to 3 Å to make room for one, and how fast such a form arises is unknown. The learned potential followed up only the first round of those starts, and only where that gave a new or lower form. A formation energy has the Fermi level at the conduction edge, counts O from ½O₂ and H from ½H₂ at rest, and has Kumagai and Oba's correction for a charge's images. A level (q/q′) is the Fermi level at which those charges tie. Levels are counted from the same method's conduction edge in the perfect cell, with its atoms at rest, so a negative one is in the gap and a positive one in the band. That edge is at Γ, from a 2×2×2 mesh. Electrons that spread over more than a quarter of the atoms are the band's, and give no value. Atoms' shares and charges, lengths and harmonic wavenumbers are r²SCAN's. A free energy adds the ideal gas and three modes for each atom that comes or goes, and no other change in the film's vibrations or edges. To see whether the glass itself had relaxed, each full shell's form was undone, with any missing O put back in the best of up to 25 holes. A form one hop away wasn't, and may include such a gain. It's the end of one of the lowest few hops, and others may end lower. A metal counts as bonded to O and to H within 2.65 and 2.45 Å for In and 2.55 and 2.25 Å for Sb. A bond to O is broken or made if it passes that by 0.15 Å on both sides. Coordinates are in Å from the O, the vacant site, the H or the middle of two H.", "film's_making": "The film is modelled by 6 cubic and periodic cells of 160 atoms, with no surface and no hydrogen of their own. They're fully oxidised (In at +3, Sb at +5), so no cation dopes them, and they have no carriers. A learned potential cooled each from a melt, at 30 K/ps from 1,900 to 700 K, at no pressure. Its cations began mixed at random, and cells so small can't show whether they would separate. 4 more of this film's cells were dropped for an O–O bond. r²SCAN relaxed the cells to zero pressure, though a cube keeps a shear stress, mostly of 1 to 2 GPa, and aged them: it put a vacancy (neutral, and +2) or a proton at each O, or a hydride beside each metal atom, relaxed, undid that and relaxed again, and kept forms that were over 0.04 eV lower with no O–O or metal–metal bond. A wider search can still find lower ones. A sputtered or ALD film isn't made so, and its structure may differ.", "known_errors": "A random sample of defects was repeated, across some tens of amorphous oxides of In or Sn with various other cations. At the same structures, 34 r²SCAN levels differed in VASP by 0.03 eV, and 70 formation energies by 0.05 (root mean squares; 2 and 4% of the gap). From each method's conduction edge, 136 levels lay on average 0.53 eV higher in r²SCAN than in the RPA with G₀W₀'s edge, and 0.38 higher in HSE06 (20 and 14% of G₀W₀'s gap). DD-PBE0's and HISS's differed from the RPA's by 2 and 4% of it (root mean squares), though their gaps are 19 and 23% wider. None of those was a one-electron level, or that of a hydroxyl's own search. The following tests are of the same methods in amorphous In–Ga–Zn oxides, and not in this film. At 34 sites r²SCAN's search was repeated with twice the effort and another seed. Of their 60 forms, 49 kept their energy within 0.05 eV. Seven came out lower, by up to 0.4 eV (about 30% of r²SCAN's gap), and four higher, by up to 0.75. Forms in five compositions were relaxed again in cells eight times as large, in r²SCAN at the lower cutoff and with no new search. Some bare vacancies then gave their electrons to the band, and fell by 0.4 to 1.5 eV (30% of r²SCAN's gap or more), so the small cell can hold forms that a film wouldn't. They were all three neutral ones whose filled level lay within 0.3 eV of the conduction edge, three of 13 from there to 0.7, and seven of nine at +1 within 0.6, but none of 13 deeper forms. With electrons kept at the defect, 39 levels moved by 0.05 eV (root mean square; 4% of that gap), and 81 formation energies by 0.06, but 20 others, in which more than five atoms move over 0.5 Å, by 0.18 (15%). Those tests were made before starts that rearrange the film were added at −1. With about twice the starts, that form's energy then stayed within 0.05 eV at 11 of 16 sites, fell at two, by up to 0.7 eV (about half of r²SCAN's gap), and rose at three, by up to 0.5. In cells eight times as large, 20 forms with two electrons trapped beside one H were relaxed again too. Five of the nine whose filled level lay over r²SCAN's conduction edge or within 0.3 eV of it gave them to the band, but none of 11 deeper ones. With their electrons kept, their levels moved by 0.05 eV (root mean square; 3% of r²SCAN's gap).", "lab_check": "Nothing that this method gives for defects in this film has been checked against measurements. Against six measured amorphous oxides with Sn or Mg, HSE06's gaps were on average 31% too narrow, and HISS's and DD-PBE0's 12 and 15% off (root mean squares). What follows is of the same method in oxides of In, Ga and Zn alone. We found no measured thermodynamic level or formation energy of this defect in an amorphous film, so those and their trends with composition are unchecked. In crystalline ZnO, r²SCAN makes H on an O site a shallow donor, as is observed. Five of hydrogen's harmonic wavenumbers in crystalline ZnO and In₂O₃ were 5.3% from measured ones in r²SCAN (root mean square, with the stretches' anharmonicity taken out), which just misses our bar of 5%. This defect's two were 8% low and 5% high. HSE06's gap of amorphous InGaZnO₄ is 21% under measured ones, and DD-PBE0's and HISS's are 8 to 9% over.", "cell": {"atoms": "In50 Sb10 O100", "side_Å": 12.83, "film's_density_g/cm³": 6.74}, "site": "cell 2, site 114 (In3Sb), an O that was chosen at random, apart from its cell's others", "that_O_in_the_perfect_film": {"its_metals_(and_how_many_O_each_has)": "Sb at 1.97 Å (6 O), In at 2.14 Å (6 O), In at 2.39 Å (7 O), In at 2.48 Å (5 O)", "Bader_charge_e": -1.27, "electron's_potential_energy_over_the_mean_at_O_eV": -0.18, "atoms_within_3.5_Å_xyz": "O 0.00 0.00 0.00; Sb 0.58 0.53 -1.80; In 0.26 -1.91 0.94; In -0.15 1.48 1.87; In -2.44 -0.43 -0.10; O -0.30 -0.54 2.47; O -1.72 -0.09 -2.09; O -0.37 2.28 -1.53; O 0.91 -1.37 -2.26; O -2.24 1.41 0.96; O 2.30 1.25 -1.27; O -1.80 -2.48 0.24; O 1.77 2.30 1.36; O 2.51 -1.93 1.02"}, "cell's_gap_eV": {"r²SCAN": 1.15, "HSE06": 2.13, "DD-PBE0": 2.82, "HISS": 3.11, "HSE06, relaxed": 2.22}, "calculated_static_permittivity_in_the_correction": 16.4, "charges": [{"charge": "+1", "starting_structures": "28", "hydrogen_is": "H on metal", "hydrogen": [{"nearest_O_Å": 2.433, "its_metals": "Sb at 1.79 Å (4 O), In at 2.17 Å (5 O)", "Bader_charge_e": -0.4}], "from_the_chosen_site_Å": 0.92, "film's_change": {"furthest_move": "O by 1.32 Å", "move_over_0.5_Å": "7 O", "bonds_broken": "4 In–O", "bonds_made": "6 In–O"}, "atoms_within_3.5_Å_xyz": "H 0.00 0.00 0.00; Sb 0.65 -0.43 -1.61; In -0.01 0.71 2.05; O -0.73 -1.37 1.88; O -0.13 1.33 -2.16; O 2.41 0.13 -1.02; O -1.88 -1.01 -1.63; O 0.72 -2.33 -1.12; O 1.83 1.47 1.45; O -2.82 0.66 0.90; In -2.67 -1.45 0.40; In 0.26 -2.96 0.87", "H's_wavenumbers_cm⁻¹": [1536, 781, 772], "formation_energy_eV": {"r²SCAN": 2.43, "HSE06": 2.55, "DD-PBE0": 2.87, "HISS": 3.39, "HSE06, relaxed": 2.6}, "of_which_the_images'_correction_in_r²SCAN_eV": 0.12, "a_lower_form_one_hop_away": {"hop": "from H on metal to a hydroxyl", "barrier_in_r²SCAN_eV": 0.95, "formation_energy_eV": {"r²SCAN": 1.47, "HSE06": 1.51, "DD-PBE0": 1.82, "HISS": 2.39, "HSE06, relaxed": 1.54}}, "to_add_for_a_free_energy_eV": {"note": "Those two gases can't be in equilibrium together. In H₂, water sets a far lower potential for O, which wasn't calculated."}}, {"charge": "0", "starting_structures": "5, of which 5 gave electrons to the conduction band", "no_form": "r²SCAN found none here, and the hybrids weren't tried."}, {"charge": "−1", "starting_structures": "74, of which 45 gave electrons to the conduction band, 4 trapped their charge elsewhere in the film and 1 went to another place or bonding", "hydrogen_is": "H on metal", "hydrogen": [{"nearest_O_Å": 2.402, "its_metals": "In at 1.74 Å (5 O), In at 2.07 Å (4 O)", "Bader_charge_e": -0.38}], "trapped_electrons": {"of_the_highest_filled_level": "Sb with 4 O has 23% (and gains 1.00 e)"}, "from_the_chosen_site_Å": 1.02, "film's_change": {"furthest_move": "O by 0.68 Å", "move_over_0.5_Å": "1 O", "bonds_broken": "1 Sb–O", "bonds_made": "1 In–O"}, "atoms_within_3.5_Å_xyz": "H 0.00 0.00 0.00; In 0.82 -1.08 1.10; In -2.05 0.27 0.12; O -1.39 0.68 -1.84; O -1.56 -1.91 0.45; Sb 1.40 1.58 -1.56; O 0.32 0.40 2.59; O 1.53 -0.69 -2.27; O -1.63 2.16 1.13; O 1.27 -2.99 -0.12; In 0.36 2.47 2.17; O 3.04 -1.05 1.16; O 0.18 3.22 -1.24", "H's_wavenumbers_cm⁻¹": [1694, 808, 568], "trapped_electrons'_Kohn–Sham_level_eV": {"r²SCAN": 0.0, "HSE06": -0.6, "DD-PBE0": -1.26, "HISS": -1.18, "HSE06, relaxed": -0.72}, "formation_energy_eV": {"r²SCAN": 4.38, "HSE06": 3.99, "DD-PBE0": 3.69, "HISS": 3.96, "HSE06, relaxed": 3.94}, "of_which_the_images'_correction_in_r²SCAN_eV": 0.07, "to_add_for_a_free_energy_eV": {"for its H, against 0.05 bar of H₂": {"100 °C": 0.3}, "note": "Those two gases can't be in equilibrium together. In H₂, water sets a far lower potential for O, which wasn't calculated."}}], "level_(+1/−1)_from_the_conduction_edge_eV": {"r²SCAN": 0.98, "HSE06": 0.72, "DD-PBE0": 0.41, "HISS": 0.28, "HSE06, relaxed": 0.67}, "that_level_with_the_lower_forms_one_hop_away_eV": {"r²SCAN": 1.45, "HSE06": 1.24, "DD-PBE0": 0.94, "HISS": 0.79, "HSE06, relaxed": 1.2}, "stable_charge_at_the_conduction_edge,_before_any_hop": {"r²SCAN": "+1", "HSE06": "+1", "DD-PBE0": "+1", "HISS": "+1", "HSE06, relaxed": "+1"}, "those_methods_agree_on_it": true, "formation_energy_of_this_site's_vacancy_with_no_H,_before_any_settling_elsewhere,_by_charge_eV": {"+2": {"r²SCAN": 1.75, "HSE06": 2.04, "DD-PBE0": 2.66, "HISS": 3.39, "HSE06, relaxed": 2.15}, "0": {"r²SCAN": 2.71, "HSE06": 2.53, "DD-PBE0": 2.55, "HISS": 2.98, "HSE06, relaxed": 2.52}}, "energy_of_filling_it_from_H₂,_for_each_H,_with_electrons_at_the_conduction_edge_eV": {"from charge 0 to +1": {"r²SCAN": -0.28, "HSE06": 0.02, "DD-PBE0": 0.32, "HISS": 0.41, "HSE06, relaxed": 0.08}, "from charge +2 to +1": {"r²SCAN": 0.68, "HSE06": 0.51, "DD-PBE0": 0.21, "HISS": 0.0, "HSE06, relaxed": 0.45}}, "notes": ["At charge −1, in r²SCAN, the highest filled level lies over the conduction edge or within 0.3 eV of it, so in a larger cell the band may take its electrons.", "At charge −1, a start in which the vacancy or its H went to another place or bonding lay 0.2 eV lower in the search."], "note_on_the_runs": "A run of rough relaxations has up to four, with the time of all and the steps of the longest.", "run_times": ["rough r²SCAN relaxations of a search, in our DFT code, 43 runs (160 atoms): 55 to 2,743 s each on 4 vCPUs (AMD EPYC, AMD EPYC 9755, Intel Xeon).", "relaxations with a learned potential, and not DFT, 2 runs (160 atoms): 8 s each on one shared H100.", "r²SCAN relaxation and single point, in our DFT code, 4 runs (160 atoms): 148 to 260 s each on 8 vCPUs (AMD EPYC, Intel Xeon).", "single points in HSE06, DD-PBE0, HISS, with the search for lower states, in our DFT code, 2 runs (160 atoms): 42 to 46 s each on one H100.", "HSE06 relaxation and single point, in our DFT code, 2 runs (160 atoms): 26 to 34 s each on one H100.", "r²SCAN force constants by finite differences, in our DFT code, 3 runs (160 atoms): 157 to 210 s each on 8 vCPUs (AMD EPYC).", "the molecule O₂ in each method, in our DFT code (2 atoms): 82 s on one H200.", "the molecule H₂ in each method, in our DFT code (2 atoms): 65 s on one H200.", "single points in HSE06, DD-PBE0, HISS, with the search for lower states, in our DFT code (160 atoms): 982 s on 16 vCPUs (Intel Xeon).", "HSE06 relaxation and single point, in our DFT code (160 atoms): 484 s on 16 vCPUs (AMD EPYC).", "single points in r²SCAN, HSE06, DD-PBE0, HISS, with the search for lower states, in our DFT code (160 atoms): 3,485 s on 32 vCPUs (Intel Xeon).", "single points in HSE06, with the search for lower states, in our DFT code (160 atoms): 36 s on one H100."]}